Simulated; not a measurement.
{"formula": "SrCo2GeN", "space_group": "Cmcm", "property": "surface energy and work function", "of": {"face": "(0 0 1)", "terminations": ["SrGe, with Co at 1.33 Å beneath it as cut", "Co, with N at 0.40 Å beneath it as cut"]}, "method": {"name": "r²SCAN on a slab", "program": "dft", "known_error": "In our r²SCAN tests on four faces of Fe and Ni, work functions were 0.25 to 1.0 eV too low, and Fe's mean surface energy matched measurement; other magnets' are untested."}, "notes": ["The slab was started in the crystal's magnetic order, and no other was tried at the face.", "The surface stress is rough: in our test on one face of a metal, it went from 0.8 to 1.9 N/m with the mesh and the thickness.", "The moments are sizes, for each element's outermost atoms, however deep those lie. Each is within a sphere whose radius is about 0.4 of its atom's shortest bond, so a change in that bond at the face changes the value by that alone.", "The cut breaks 23.5 Sr–Co (3.11 to 3.45 Å), 14.1 Co–Ge (2.46 to 2.48 Å), 9.4 Sr–N (2.66 Å) and 4.7 Co–Co (2.65 Å) bonds per nm², for the two new faces together.", "The slab's two sides differ, so its energy and stress are their means, and any pair of numbers is in the order of the terminations.", "The slab is bare and stoichiometric. A learned potential (PET-OMat) chose its cut and starting positions, from which r²SCAN relaxed it, with its middle held. A reconstruction may have been missed, and no other thickness was tried.", "The remaining notes are on the crystal's structure and ground state.", "r²SCAN can give a metal moments that are too large, or that the real one lacks, and can choose the wrong order.", "r²SCAN puts the magnetic metals Cr, Fe and Co too low in energy beside many of their compounds, so this crystal's energy above the hull may be too high."], "structure": {"cell": {"a": 3.903, "b": 10.912, "c": 6.89}, "sites": [["Sr", "4c", 0, 0.449, 0.25], ["Co", "8f", 0, 0.1574, 0.0575], ["Ge", "4c", 0, 0.7279, 0.25], ["N", "4a", 0, 0, 0]], "relaxed_in": "r²SCAN", "starting_structure": "a calculated one from the Alexandria database", "slab": {"atoms": 40, "thickness_A": 13.8, "surface_cell": {"a": 3.9, "b": 10.91, "gamma": 90.0}}}, "values": {"mean_surface_energy_J_per_m2": 1.54, "work_function_eV": [2.5, 4.55], "mean_tensile_surface_stress_averaged_over_directions_N_per_m": 0.7, "outer_atoms_move_out_from_slab_middle_A": [{"Sr": 0.06, "Ge": -0.2}, {"Co": -0.2}], "moment_within_spheres_of_topmost_atoms_μB": [{"Co": 1.03}, {"Co": 1.65}], "their_moment_within_spheres_in_the_crystal_μB": [{"Co": 1.26}, {"Co": 1.26}]}, "ground_state": {"method": "r²SCAN", "program": "dft", "energy_above_hull_meV_per_atom": 38, "magnetic_order": "antiferromagnetic"}, "notes_on_the_results": {"notes": ["Another cut of this face gives 1.54 J/m²."]}, "run_times": {"this_property": ["The learned potential PET-OMat, first guess at the structure, which DFT may not use (20 atoms): 7 s on 4 vCPUs (AMD EPYC).", "The learned potential PET-OMat, screening and relaxations of candidate slabs, 4 runs: from 35 s (at most 96 atoms, 1 face) to 2.8 min (at most 96 atoms, 9 faces) on 16 vCPUs (Intel Xeon), summing to 7.1 min.", "r²SCAN relaxation in a fixed cell, 4 runs (spin-polarised, cell with vacuum): from 2.3 min (60 atoms, 24 k-points, 5 steps) to 6.2 min (100 atoms, 16 k-points, 5 steps) on 16 vCPUs, summing to 15 min.", "r²SCAN single point, 7 runs (spin-polarised): from 32 s (20 atoms, 680 k-points) to 12 min (100 atoms, 30 k-points, cell with vacuum) on 16 vCPUs, summing to 23 min.", "Together these used 12 vCPU-hours.", "These runs were for 4 cuts of its faces together."]}}